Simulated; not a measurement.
{"formula": "Zr3Al", "space_group": "Pm-3m", "property": "the elastic constants, and the bulk, shear and Young's moduli", "method": {"name": "small strains, starting from the crystal as relaxed in optB88-vdW", "program": "VASP 6.6.1", "run_in": "optB88-vdW", "as_run": ["VASP strained the relaxed crystal, in optB88-vdW."], "in_general": "The cell is strained slightly along each independent direction, its atoms are relaxed, and the elastic constants are read from the stresses, in the ground state's own method and magnetic order. The moduli are Hill's means for a dense polycrystal at 0 K. They say how a perfect crystal gives at first, and nothing of when it yields or breaks. Our DFT code, VASP or ABINIT gives the forces and stresses, and our own scripts fit the constants to them. Outside our DFT code they also relax the atoms, and they correct VASP's stress for its cutoff."}, "notes": ["VASP strained the relaxed crystal, in optB88-vdW."], "values": {"bulk_modulus_in_GPa": 102, "shear_modulus_in_GPa": 55, "Young's_modulus_in_GPa": 139}, "structure": {"cell": {"a": 4.37}, "sites": [["Zr", "3c", 0, 0.5, 0.5], ["Al", "1a", 0, 0, 0]], "relaxed_in": "optB88-vdW", "starting_structure": "a calculated one from the Materials Project"}, "notes_on_the_results": {"notes": ["Elastic constants in GPa (atoms relaxed under strains of about 2%): C₁₁ = 150, C₁₂ = 78.0, C₄₄ = 72.4.", "A polycrystal, by Hill's mean: bulk modulus 102 GPa, shear modulus 54.6 GPa, Young's modulus 139 GPa, Poisson's ratio 0.27."]}, "run_times": {"this_calculation": ["The learned potential PET-OMat, finite-difference Hessian to precondition DFT's relaxation, 2 runs (4 atoms): 1 s each on 4 vCPUs (AMD EPYC).", "VASP, optB88-vdW relaxation in a fixed cell for the elastic constants, 2 runs (4 atoms, 17×17×17 k-mesh, 1 step): 4.2 to 5.2 min each on 16 vCPUs.", "Together these used 2.5 vCPU-hours."]}}